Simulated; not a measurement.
{"defect": "Ga in place of As (an antisite)", "place": "6.6 Å into the In₀.₅Ga₀.₅As from interface 1, the (001) interface of In₀.₅Ga₀.₅As under In₀.₅Al₀.₅As", "stack": "In₀.₅Al₀.₅As on In₀.₅Ga₀.₅As(001)", "series": ["Ga on the As site of In₀.₅Ga₀.₅As in a stack of In₀.₅Al₀.₅As on In₀.₅Ga₀.₅As(001), by its depth at interface 1, the (001) interface of In₀.₅Ga₀.₅As under In₀.₅Al₀.₅As"], "model": "The clean cell has 192 atoms and is 11.8 × 11.8 Å in the plane. It repeats 19 Å of In₀.₅Ga₀.₅As and 16 Å of In₀.₅Al₀.₅As, with no vacuum. The cell is a coherent (001) superlattice of 19 Å of In₀.₅Ga₀.₅As and 16 Å of In₀.₅Al₀.₅As, with InP's r²SCAN lattice constant in the plane (a = 5.907 Å). The In₀.₅Ga₀.₅As is stretched by 0.3%. The In₀.₅Al₀.₅As is stretched by 0.3%. An alloy is ordered, so that each site's four neighbours have their sublattice's mean composition, and its band edges differ somewhat from a random one's. It was built from the ideal lattices, and r²SCAN relaxed its atoms and its period.", "method": "Plane-wave PAW DFT in our DFT code, with waves that fade out about a cutoff of 510 eV and end at 561, the one k-point (¼, ¼, ¼) and 0.01 eV of Gaussian smearing. The meta-GGA r²SCAN and the screened hybrid HSE06 each relaxed all the atoms, at a fixed lattice. The learned potential PET-MAD, which knows no charge, relaxed 46 starts near this site and proposed 10 forms. Rough neutral single points, and then the relaxed states' orbitals, suggested which charges could be stable with the Fermi level between about -0.2 and 1.2 eV on HSE06's scale below. No charge past ±4 was tried, nor past ±2 in a cell that differs from the clean one only by an O atom or an added H. r²SCAN relaxed the likeliest forms, and some that were built by rule, with the charge +4, +3, +2, +1, 0, −1 or −2. In each charge that it held, it also relaxed any new form among the lowest two that another learned potential found from those forms and 32 or more distortions. That search had two rounds, whose starts and forms are counted together, repeats included. The second had more and other distortions, and handed up to twice as many forms to r²SCAN. HSE06 relaxed the lowest of them and further starts, with the charge +2, +1, 0, −1 or −2. Each charge's lowest state was then solved again, in every functional, with a free spin and a search for lower electronic states. A charge counts only if it stays at the defect. Its periodic images are removed by this study's own solution of Komsa and Pasquarello's model, with a Gaussian charge and a fitted dipole between layers of calculated permittivity, lined up at the far atoms. As a check, HSE06 relaxed each state again in a cell of twice the area, without that search. A layer's band edges are calculated apart, in the same functional on a k-mesh, and lined up by the potential at its inner atoms. They are the bulk material's, and lack a thin layer's confinement, though a monolayer's are those of the lone sheet. A crystal's have r²SCAN's shift from spin–orbit coupling, which nothing else has, and a glass's lie in the tails of its bands. No energy has vibrations or temperature.", "known_errors": "Against 10 measured levels of dangling bonds at Si and SiC under SiO₂, HSE06 was 0.58 eV off on average (28% of the gap). That failed our check, as it did no better between like cases than predicting no change. On Si its +1/0 levels were on average 0.31 eV too low (28%), and its 0/−1 levels 0.13 eV too high (12%). On SiC those of a C adatom over a second-layer C, which may not be the measured centre, were 2.01 eV too high (62%). Against 46 measured levels of main-group defects in bulk crystals, placed in the middle of such stacks' channels, HSE06 gave a value for 43, and was 0.13 eV off on average (7% of the gap). That missed our marks, but beat predicting no change between like cases. Against 24 measured levels of transition metals placed likewise, HSE06 was 0.18 eV off on average (13% of the gap). That passed our check. Against 7 measured valence offsets of heterojunctions, HSE06 was 0.12 eV off on average (23% of their size). That missed our marks, but beat predicting no change between like cases. HSE06's isotropic hyperfine couplings were a median of 22% from 9 measured ones. That missed our marks, but beat predicting no change between like cases. This stack's HSE06 barrier for holes from In₀.₅Ga₀.₅As into In₀.₅Al₀.₅As, as a mean over its interfaces, is 0.00 eV (1%) over the median of 2 laboratories' measurements. A 4×4 k-mesh moved r²SCAN's formation energies of seven defects by up to 0.03 eV (about 1%) in a stack on Si that is 12 Å wide, and a Si vacancy's by 0.18 eV (about 5%) in one of 11 Å. The search for forms had one round unless the method says two, and it can miss a lower one, above all in a glass. After one round, a harder search put some charge over 0.1 eV lower in r²SCAN in 18 of 70 random defects, by 0.55 eV on average (19% of those formation energies) and up to 1.3. After two, a third round did so in 8 of 50 others, by 0.47 eV on average (23% of those formation energies) and up to 1.0. A state with fewer than two unpaired electrons had our DFT code's light search for lower electronic states, and its standard one lowered none of 180 such states. In 139 defects, VASP's r²SCAN levels on the same structures differed by 0.02 eV on average (0.8% of the first layer's HSE06 gap).", "notes": ["At a level outside the gap of In₀.₅Ga₀.₅As, one of the two charges would in time give its carrier to those bands. It stays at the defect here, since this thin cell's gap is wider or its own atoms hold it."], "conventions": "Edges, levels and orbitals count from each functional's own valence edge of In₀.₅Ga₀.₅As, where that layer comes nearest to the defect. A formation energy has the Fermi level there, and exchanges atoms with α-Ga and grey As. A solid element has its r²SCAN structure, with rVV10 for As, a dense k-mesh, and no spin unless it's Cr, Mn, Fe, Co or Ni. A hybrid's energy for a metal is a doubtful zero, as the program often warned there of an unstable state, and its search lowered Co and Ni by 0.1 to 0.3 eV an atom. Atoms keep their numbers in the clean stack. The near atoms' places count from the defect's centre, with z across the layers. Each is at its periodic image nearest that, so a bond may cross the cell's edge. An IAO charge is an atom's charge in our DFT code's intrinsic atomic orbitals. A distortion includes any shift of whole layers against each other, which so small a cell can exaggerate.", "the_site_in_the_clean_stack_in_HSE06": {"atoms": [{"atom": "As66", "bonds_angstrom": ["Ga 2.488", "Ga 2.489", "In 2.619", "In 2.621"], "bond_angles_degrees": [105.3, 108.7, 109.6, 109.7, 109.7, 113.5], "iao_charge": -0.17}]}, "band_edges_eV": {"HSE06": {"In₀.₅Ga₀.₅As": {"valence": 0.0, "conduction": 0.51}, "In₀.₅Al₀.₅As": {"valence": -0.22, "conduction": 1.11}}, "HISS": {"In₀.₅Ga₀.₅As": {"valence": 0.0, "conduction": 0.83}, "In₀.₅Al₀.₅As": {"valence": -0.24, "conduction": 1.46}}, "TASK": {"In₀.₅Ga₀.₅As": {"valence": 0.0, "conduction": 0.82}, "In₀.₅Al₀.₅As": {"valence": -0.26, "conduction": 1.62}}, "r²SCAN": {"In₀.₅Ga₀.₅As": {"valence": 0.0, "conduction": 0.19}, "In₀.₅Al₀.₅As": {"valence": -0.22, "conduction": 0.85}}, "G₀W₀ from HSE06, in the bulk crystal, on HSE06's scale, with no like correction to the defect's levels": {"known_error": "G₀W₀'s edges aren't shown to be better than the hybrids'. It has no vertex terms or vibrations, its gap of Si is 1.41 eV, or 26% over the 1.12 measured at room temperature, and a start from r²SCAN made seven crystals' gaps 6 to 15% narrower.", "In₀.₅Ga₀.₅As": {"valence": -0.54, "conduction": 0.13}, "In₀.₅Al₀.₅As": {"valence": -0.81, "conduction": 0.78}}}, "lowest held charges as the Fermi level rises through the gap of In₀.₅Ga₀.₅As": {"HSE06": ["0", "−1"], "HISS": ["+1", "0", "−1"], "TASK": ["0", "−1", "−2"], "r²SCAN": ["0"]}, "charge_transition_levels": [{"charges": "+2/+1", "eV": {"HSE06": -0.26, "HISS": -0.24, "TASK": -0.42}, "against In₀.₅Ga₀.₅As": {"under the valence edge": ["HSE06", "HISS", "TASK"]}, "in_HSE06": {"both_charges_can_be_the_lowest": true, "from the edges of In₀.₅Ga₀.₅As, eV": {"over_valence": -0.26, "under_conduction": 0.77}, "from the edges of In₀.₅Al₀.₅As, eV": {"over_valence": -0.04, "under_conduction": 1.37}, "at the fixed atoms of charge +2": {"vertical_level_eV": -0.08, "relaxation_energy_eV": 0.18}, "eV in a cell of twice the area": -0.25}}, {"charges": "+1/0", "eV": {"HSE06": -0.05, "HISS": 0.05, "TASK": -0.19, "r²SCAN": -0.18}, "against In₀.₅Ga₀.₅As": {"under the valence edge": ["HSE06", "TASK", "r²SCAN"], "in the gap": ["HISS"]}, "in_HSE06": {"both_charges_can_be_the_lowest": true, "note": "The two charges differ in their bonds, so the distortion and any relaxation energy include that rebonding, which may have a barrier.", "from the edges of In₀.₅Ga₀.₅As, eV": {"over_valence": -0.05, "under_conduction": 0.57}, "from the edges of In₀.₅Al₀.₅As, eV": {"over_valence": 0.17, "under_conduction": 1.17}, "at the fixed atoms of charge +1": {"vertical_level_eV": 0.17, "relaxation_energy_eV": 0.23}, "eV in a cell of twice the area": -0.13}}, {"charges": "0/−1", "eV": {"HSE06": 0.48, "HISS": 0.57, "TASK": 0.36, "r²SCAN": 0.25}, "against In₀.₅Ga₀.₅As": {"in the gap": ["HSE06", "HISS", "TASK"], "over the conduction edge": ["r²SCAN"]}, "in_HSE06": {"both_charges_can_be_the_lowest": true, "mass_weighted_distortion_angstrom_root_u": 5.5, "from the edges of In₀.₅Ga₀.₅As, eV": {"over_valence": 0.48, "under_conduction": 0.04}, "from the edges of In₀.₅Al₀.₅As, eV": {"over_valence": 0.7, "under_conduction": 0.63}, "at the fixed atoms of charge 0": {"vertical_level_eV": 0.74, "relaxation_energy_eV": 0.27}, "at the fixed atoms of charge −1": {"vertical_level_eV": 0.25, "relaxation_energy_eV": 0.23}, "eV in a cell of twice the area": 0.47}}, {"charges": "−1/−2", "eV": {"HSE06": 0.79, "HISS": 0.95, "TASK": 0.76, "r²SCAN": 0.59}, "against In₀.₅Ga₀.₅As": {"over the conduction edge": ["HSE06", "HISS", "r²SCAN"], "in the gap": ["TASK"]}, "in_HSE06": {"both_charges_can_be_the_lowest": true, "mass_weighted_distortion_angstrom_root_u": 4.2, "from the edges of In₀.₅Ga₀.₅As, eV": {"over_valence": 0.79, "under_conduction": -0.27}, "from the edges of In₀.₅Al₀.₅As, eV": {"over_valence": 1.01, "under_conduction": 0.32}, "at the fixed atoms of charge −1": {"vertical_level_eV": 1.02, "relaxation_energy_eV": 0.23}, "at the fixed atoms of charge −2": {"vertical_level_eV": 0.57, "relaxation_energy_eV": 0.22}, "eV in a cell of twice the area": 0.77}}], "U = E(q+1) + E(q−1) − 2E(q), in eV, by q": {"+1": {"HSE06": 0.2, "HISS": 0.28, "TASK": 0.23}, "0": {"HSE06": 0.53, "HISS": 0.52, "TASK": 0.55, "r²SCAN": 0.42}, "−1": {"HSE06": 0.31, "HISS": 0.38, "TASK": 0.4, "r²SCAN": 0.34}}, "charge_states": [{"charge": "+2", "formation_energy_eV": {"HSE06": 2.5, "HISS": 2.6}, "in_HSE06": {"net_spin_moment_mu_B": 0, "atoms": [{"atom": "Ga193", "bonds_angstrom": {"Ga61": 2.445, "Ga78": 2.595, "In58": 2.945}, "bond_angles_degrees": [102.7, 112.4, 131.6], "iao_charge": 0.03}], "new_bonds_angstrom": {"In58–Ga193": 2.94, "Ga61–Ga193": 2.45, "Ga78–Ga193": 2.6}, "largest_move_of_a_host_atom_angstrom": {"within 5 Å": 0.29, "beyond": 0.13}, "localised_orbitals": [{"eV": -0.06, "spin": "both", "filling": 0.0, "share_on_the_near_atoms": 0.65, "largest_shares": {"Ga193": 0.21, "In58": 0.11, "Ga78": 0.07, "As86": 0.06}}, {"eV": 0.39, "spin": "both", "filling": 0.0, "share_on_the_near_atoms": 0.71, "largest_shares": {"Ga193": 0.25, "In73": 0.17, "As81": 0.07, "As50": 0.05}}], "included_correction_for_periodic_images_eV": 0.1, "near_atoms_angstrom": {"Ga193": [0.01, 0.0, -0.07], "Ga61": [1.09, 1.62, -1.55], "Ga78": [0.98, -1.69, 1.64], "In58": [-2.05, -1.58, -1.45], "In73": [-2.13, 1.57, 1.65], "As86": [2.35, -0.04, 2.9], "As70": [2.4, -2.93, 0.01], "As54": [2.46, 0.07, -2.95], "As69": [2.46, 3.0, -0.02], "As50": [-0.26, -2.85, -2.87], "As81": [-0.28, 2.9, 2.89], "As49": [-0.28, 3.05, -2.99], "As82": [-0.38, -3.08, 3.07], "In75": [3.98, 1.47, 1.47], "In60": [4.0, -1.44, -1.47], "As56": [-3.46, 0.06, -2.91], "As72": [-3.54, -3.01, 0.07]}}, "change of HSE06's formation energy in a cell of twice the area, eV": 0.1}, {"charge": "+1", "formation_energy_eV": {"HSE06": 2.25, "HISS": 2.36, "r²SCAN": 2.23}, "in_HSE06": {"net_spin_moment_mu_B": 1, "atoms": [{"atom": "Ga193", "bonds_angstrom": {"Ga61": 2.433, "Ga78": 2.532, "In58": 2.728}, "bond_angles_degrees": [107.6, 114.2, 127.0], "iao_charge": -0.07}], "new_bonds_angstrom": {"In58–Ga193": 2.73, "Ga61–Ga193": 2.43, "Ga78–Ga193": 2.53}, "largest_move_of_a_host_atom_angstrom": {"within 5 Å": 0.26, "beyond": 0.09}, "hirshfeld_spins": {"Ga193": 0.22, "In58": 0.14, "Ga78": 0.1, "As86": 0.07}, "hyperfine_couplings_MHz": [{"atom": "In58", "isotope": "In-115", "isotropic": 394.7, "principal_values": [326.6, 330.9, 526.5]}, {"atom": "Ga78", "isotope": "Ga-69", "isotropic": 131.8, "principal_values": [95.3, 98.4, 201.7]}, {"atom": "Ga193", "isotope": "Ga-69", "isotropic": -40.9, "principal_values": [-127.5, -105.2, 109.8]}, {"atom": "As86", "isotope": "As-75", "isotropic": 64.8, "principal_values": [39.9, 42.0, 112.5]}], "localised_orbitals": [{"eV": 0.15, "spin": "down", "filling": 0.0, "share_on_the_near_atoms": 0.69, "largest_shares": {"Ga193": 0.2, "In58": 0.12, "Ga78": 0.1, "As86": 0.06}}, {"eV": 0.53, "spin": "up", "filling": 0.0, "share_on_the_near_atoms": 0.71, "largest_shares": {"Ga193": 0.24, "In73": 0.19, "As81": 0.07, "As50": 0.05}}, {"eV": 0.61, "spin": "down", "filling": 0.0, "share_on_the_near_atoms": 0.71, "largest_shares": {"Ga193": 0.23, "In73": 0.19, "As81": 0.07, "As50": 0.05}}], "included_correction_for_periodic_images_eV": 0.03, "near_atoms_angstrom": {"Ga193": [-0.05, -0.03, -0.09], "Ga61": [1.07, 1.6, -1.5], "Ga78": [1.02, -1.58, 1.6], "In58": [-2.03, -1.43, -1.35], "In73": [-2.13, 1.55, 1.61], "As70": [2.41, -2.94, 0.02], "As54": [2.44, 0.06, -2.94], "As86": [2.42, -0.04, 2.96], "As69": [2.47, 3.0, -0.01], "As50": [-0.31, -2.83, -2.84], "As81": [-0.28, 2.88, 2.87], "As49": [-0.29, 3.04, -2.98], "As82": [-0.33, -3.03, 3.02], "In60": [3.99, -1.44, -1.46], "In75": [3.98, 1.47, 1.48], "As56": [-3.5, 0.04, -2.93], "As72": [-3.54, -3.0, 0.05]}}, "change of HSE06's formation energy in a cell of twice the area, eV": 0.11}, {"charge": "0", "formation_energy_eV": {"HSE06": 2.19, "HISS": 2.41, "r²SCAN": 2.05}, "in_HSE06": {"net_spin_moment_mu_B": 0, "atoms": [{"atom": "Ga193", "bonds_angstrom": {"Ga61": 2.423, "Ga78": 2.423, "In58": 2.7, "In73": 2.873}, "bond_angles_degrees": [81.9, 108.3, 108.6, 110.6, 110.9, 127.1], "iao_charge": -0.17}], "new_bonds_angstrom": {"In58–Ga193": 2.7, "Ga61–Ga193": 2.42, "In73–Ga193": 2.87, "Ga78–Ga193": 2.42}, "largest_move_of_a_host_atom_angstrom": {"within 5 Å": 0.37, "beyond": 0.18}, "localised_orbitals": [{"eV": 0.75, "spin": "both", "filling": 0.0, "share_on_the_near_atoms": 0.66, "largest_shares": {"Ga193": 0.21, "In73": 0.15, "In58": 0.08, "As50": 0.07}}], "included_correction_for_periodic_images_eV": 0.0, "near_atoms_angstrom": {"Ga193": [0.0, 0.0, 0.0], "Ga61": [1.07, 1.58, -1.5], "Ga78": [1.09, -1.5, 1.56], "In58": [-2.07, -1.22, -1.23], "In73": [-2.13, 1.35, 1.38], "As54": [2.45, 0.06, -2.93], "As70": [2.46, -2.97, 0.06], "As69": [2.48, 2.99, -0.02], "As50": [-0.35, -2.73, -2.74], "As86": [2.5, -0.06, 3.01], "As81": [-0.32, 2.76, 2.78], "As82": [-0.28, -3.01, 2.99], "As49": [-0.29, 3.04, -2.96], "In60": [3.98, -1.45, -1.44], "In75": [3.99, 1.46, 1.49], "As72": [-3.53, -2.97, 0.04], "As56": [-3.55, 0.06, -2.95]}}, "change of HSE06's formation energy in a cell of twice the area, eV": 0.04}, {"charge": "−1", "formation_energy_eV": {"HSE06": 2.67, "HISS": 2.98, "r²SCAN": 2.3}, "in_HSE06": {"net_spin_moment_mu_B": 1, "atoms": [{"atom": "Ga193", "bonds_angstrom": {"Ga78": 2.415, "Ga61": 2.415, "In58": 2.592, "In73": 2.685}, "bond_angles_degrees": [94.7, 108.6, 108.8, 110.6, 111.1, 119.9], "iao_charge": -0.33}], "new_bonds_angstrom": {"In58–Ga193": 2.59, "Ga61–Ga193": 2.42, "In73–Ga193": 2.69, "Ga78–Ga193": 2.42}, "largest_move_of_a_host_atom_angstrom": {"within 5 Å": 0.19, "beyond": 0.07}, "hirshfeld_spins": {"Ga193": 0.23, "In73": 0.2, "As81": 0.08, "In58": 0.07}, "hyperfine_couplings_MHz": [{"atom": "In73", "isotope": "In-115", "isotropic": 976.0, "principal_values": [878.0, 883.3, 1166.8]}, {"atom": "In58", "isotope": "In-115", "isotropic": 504.9, "principal_values": [470.7, 481.0, 562.9]}, {"atom": "As81", "isotope": "As-75", "isotropic": 114.9, "principal_values": [86.8, 89.7, 168.1]}, {"atom": "Ga193", "isotope": "Ga-69", "isotropic": -1.7, "principal_values": [-78.5, -78.0, 151.5]}], "localised_orbitals": [{"eV": 0.11, "spin": "down", "filling": 1.0, "share_on_the_near_atoms": 0.64, "largest_shares": {"Ga193": 0.15, "Ga78": 0.09, "In58": 0.09, "As86": 0.06}}, {"eV": 0.26, "spin": "up", "filling": 1.0, "share_on_the_near_atoms": 0.68, "largest_shares": {"Ga193": 0.19, "In73": 0.13, "As50": 0.07, "As81": 0.07}}, {"eV": 1.01, "spin": "down", "filling": 0.0, "share_on_the_near_atoms": 0.73, "largest_shares": {"Ga193": 0.21, "In73": 0.18, "As81": 0.07, "In58": 0.07}}], "included_correction_for_periodic_images_eV": 0.02, "near_atoms_angstrom": {"Ga193": [-0.19, 0.0, 0.01], "Ga61": [1.01, 1.51, -1.44], "Ga78": [1.03, -1.45, 1.51], "In58": [-1.97, -1.33, -1.33], "In73": [-1.98, 1.41, 1.43], "As54": [2.42, 0.04, -2.93], "As70": [2.42, -2.97, 0.05], "As69": [2.44, 2.98, -0.01], "As86": [2.46, -0.04, 3.0], "As50": [-0.35, -2.86, -2.85], "As81": [-0.32, 2.9, 2.89], "As82": [-0.28, -2.98, 2.98], "As49": [-0.3, 3.01, -2.95], "In60": [3.97, -1.47, -1.44], "In75": [3.98, 1.48, 1.49], "As72": [-3.52, -2.96, 0.01], "As56": [-3.54, 0.01, -2.94]}}, "change of HSE06's formation energy in a cell of twice the area, eV": 0.03}, {"charge": "−2", "formation_energy_eV": {"HSE06": 3.45, "HISS": 3.92, "r²SCAN": 2.89}, "in_HSE06": {"net_spin_moment_mu_B": 0, "atoms": [{"atom": "Ga193", "bonds_angstrom": {"Ga78": 2.396, "Ga61": 2.4, "In73": 2.53, "In58": 2.538}, "bond_angles_degrees": [103.2, 108.1, 108.1, 109.6, 111.1, 115.8], "iao_charge": -0.46}], "new_bonds_angstrom": {"In58–Ga193": 2.54, "Ga61–Ga193": 2.4, "In73–Ga193": 2.53, "Ga78–Ga193": 2.4}, "largest_move_of_a_host_atom_angstrom": {"within 5 Å": 0.12, "beyond": 0.05}, "localised_orbitals": [{"eV": 0.37, "spin": "both", "filling": 1.0, "share_on_the_near_atoms": 0.67, "largest_shares": {"Ga193": 0.17, "In58": 0.1, "Ga78": 0.1, "As86": 0.06}}, {"eV": 0.6, "spin": "both", "filling": 1.0, "share_on_the_near_atoms": 0.72, "largest_shares": {"Ga193": 0.2, "In73": 0.16, "As81": 0.07, "As50": 0.06}}], "included_correction_for_periodic_images_eV": 0.1, "near_atoms_angstrom": {"Ga193": [-0.28, 0.02, 0.04], "Ga61": [0.98, 1.44, -1.43], "Ga78": [1.0, -1.45, 1.43], "In58": [-1.85, -1.39, -1.37], "In73": [-1.86, 1.43, 1.43], "As54": [2.42, 0.01, -2.94], "As69": [2.4, 2.96, 0.0], "As86": [2.42, -0.03, 2.98], "As70": [2.43, -2.99, 0.03], "As50": [-0.33, -2.95, -2.92], "As49": [-0.3, 2.99, -2.94], "As82": [-0.29, -2.96, 2.97], "As81": [-0.34, 2.98, 2.97], "In60": [3.98, -1.48, -1.44], "In75": [3.97, 1.48, 1.49], "As56": [-3.52, -0.03, -2.92], "As72": [-3.5, -2.94, -0.01]}}, "change of HSE06's formation energy in a cell of twice the area, eV": 0.01}], "charges_tried_and_not_held": {"r²SCAN": {"+4": "a hole lay in the stack's own filled states, wholly or in part", "+3": "a hole lay in the stack's own filled states, wholly or in part", "+2": "a hole lay in the stack's own filled states, wholly or in part"}}, "agreement_of_the_functionals": {"formation_energies_of_one_sign": "5 of 5"}, "run_times": ["r²SCAN relaxation in our DFT code (192 atoms): 98 s on 16 vCPUs (AMD EPYC).", "search of the defect's forms with the learned potential PET-MAD, 2 runs (192 atoms): 78 to 122 s each on 16 vCPUs (AMD EPYC).", "r²SCAN single point with a search for lower states in our DFT code (192 atoms): 137 s on 32 vCPUs (AMD EPYC).", "r²SCAN rough single points on the proposed forms in our DFT code, 2 runs (192 atoms): 75 to 310 s each on 16 vCPUs (AMD EPYC 9755).", "r²SCAN relaxation in our DFT code, 26 runs (192 atoms): 15 to 50 s each on one H100.", "relaxations with a learned potential, and not DFT, 8 runs (192 atoms): 4 to 10 s each on one shared H100.", "r²SCAN single point with a search for lower states in our DFT code, 4 runs (192 atoms): 20 to 31 s each on one H100.", "HSE06 relaxation in our DFT code (192 atoms): 211 s on 32 vCPUs (AMD EPYC).", "HSE06 single point with a search for lower states in our DFT code (192 atoms): 59 s on one H200.", "HSE06 relaxation in our DFT code, 11 runs (192 to 384 atoms): 23 to 168 s each on one H100.", "HSE06 single point with a search for lower states in our DFT code, 11 runs (192 atoms): 62 to 81 s each on one H100.", "HISS single point with a search for lower states in our DFT code, 6 runs (192 atoms): 80 to 104 s each on one H100.", "TASK single point with a search for lower states in our DFT code, 5 runs (192 atoms): 18 to 33 s each on one H100.", "TASK single point with a search for lower states in our DFT code (192 atoms): 144 s on 32 vCPUs (AMD EPYC)."]}